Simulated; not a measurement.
{"formula": "Ti3SiC2", "space_group": "P6_3/mmc", "property": "the elastic constants, and the bulk, shear and Young's moduli, in HSE06", "method": {"name": "small strains in HSE06, starting from the crystal as relaxed in HSE06", "program": "dft", "run_in": "HSE06", "as_run": ["The DFT code strained the relaxed crystal in HSE06. Its stresses are corrected for a coarse k-mesh by runs of r²SCAN. r²SCAN has next to no gap there, so that correction is rough."], "in_general": "The crystal is relaxed in HSE06, with D3 dispersion if its ground state is in HSE06+D3 or has layers, chains or molecules, and strained slightly along each independent direction, in its magnetic order. Each cell's atoms are relaxed on a coarse k-mesh, and r²SCAN's change of stress on a fine one corrects for that, except in magnetic, correlated or nearly gapless insulators. The moduli are Hill's means at 0 K. The DFT code relaxes the crystal and each strained cell's atoms, and gives the stresses. Our own scripts combine them and fit the constants."}, "caution": "Some of these results are doubtful; see the notes after them.", "values": {"bulk_modulus_in_HSE06_in_GPa": 205, "shear_modulus_in_HSE06_in_GPa": 159, "Young's_modulus_in_HSE06_in_GPa": 379}, "structure": {"cell": {"a": 3.048, "c": 17.608}, "sites": [["Ti", "2a", 0, 0, 0], ["Ti", "4f", "1/3", "2/3", 0.1351], ["Si", "2b", 0, 0, 0.25], ["C", "4f", "1/3", "2/3", 0.5723]], "relaxed_in": "HSE06", "starting_structure": "a measured one from the Crystallography Open Database"}, "notes_on_the_results": {"notes": ["The DFT code strained the relaxed crystal in HSE06. Its stresses are corrected for a coarse k-mesh by runs of r²SCAN. r²SCAN has next to no gap there, so that correction is rough.", "Elastic constants in GPa (atoms relaxed under strains of about 2%, x along a and y in the plane of a and b): C₁₁ = 409, C₁₂ = 98.5, C₁₃ = 108, C₃₃ = 397, C₄₄ = 171.", "A polycrystal, by Hill's mean: bulk modulus 205 GPa, shear modulus 159 GPa, Young's modulus 379 GPa, Poisson's ratio 0.19.", "With 162 k-points on the coarse mesh in place of 128, the bulk and shear moduli are 205 and 160 GPa, and single strains' stiffnesses move by up to 2%.", "Held at the hybrid's lattice and not its own, and with its atoms relaxed, r²SCAN gives a bulk modulus of 207 GPa and a shear modulus of 155 GPa."], "on_the_method": {"caveats": ["With 162 k-points on the coarse mesh in place of 128, the bulk and shear moduli are 205 and 160 GPa, and single strains' stiffnesses move by up to 2%."]}}, "run_times": {"this_calculation": ["r²SCAN relaxation in a fixed cell for the elastic constants, 5 runs (12 atoms, 1,444 k-points): from 14 s (4 steps) to 1.8 min (5 steps) on 16 vCPUs, summing to 3.7 min.", "HSE06 relaxation in a fixed cell for the elastic constants, 4 runs (12 atoms, 128 k-points): from 72 s (4 steps) to 2.7 min (5 steps) on 16 vCPUs (AMD EPYC), summing to 8.8 min.", "r²SCAN single point for the elastic constants, 10 runs (12 atoms): from 3 s (128 k-points) to 12 s (162 k-points) on 4 vCPUs, summing to 73 s.", "r²SCAN single point for the elastic constants, 2 runs (12 atoms, 1,444 k-points): 10 s each on 16 vCPUs (AMD EPYC).", "HSE06 single point for the elastic constants, 4 runs (12 atoms, 162 k-points): 44 s to 2.6 min each on 16 vCPUs, summing to 5.5 min.", "Together these used 5.0 vCPU-hours."]}}